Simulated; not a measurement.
{"material": "amorphous Si₆₇La₂₀Zr₁₃ oxynitride with 35% N", "nominal_atomic_percent": {"La": 7.64, "N": 21.63, "O": 40.16, "Si": 25.6, "Zr": 4.97}, "how_its_cells_were_made": "The learned potential PET-MAD-S 1.6 cooled 6 melts of about 100 atoms (starting temperature 3400 to 4300 K) at 76 to 95 K/ps, with its pressure corrected to DFT's, to 45% of their starting temperature, and then to 300 K in a few ps. VASP, in r²SCAN+rVV10 without spin, then relaxed each glass's atoms and volume at 0 K. Springs kept the hot anions from pairing. So fast a quench leaves more disorder than a real glass has, and the composition may really crystallise or unmix.", "cell": "Number 4 of 6. One cell's values scatter about the glass's.", "atoms_in_the_cell": {"La": 8, "N": 22, "O": 41, "Si": 26, "Zr": 5}, "structure": {"method": "A learned potential's quench, last relaxed in r²SCAN+rVV10 by our DFT code.", "cubic_cell_side_angstrom": 11.141, "positions_angstrom": {"La": [[5.44, 5.94, 9.3], [3.62, 4.54, 5.42], [6.39, 8.82, 3.93], [2.18, 0.48, 1.02], [9.37, 6.6, 4.69], [1.81, 6.08, 8.42], [1.95, 6.54, 2.11], [8.71, 0.26, 7.58]], "N": [[6.72, 1.58, 2.55], [8.15, 6.91, 2.29], [5.93, 4.86, 6.62], [7.49, 3.6, 4.58], [2.71, 10.52, 8.8], [4.59, 2.64, 0.46], [5.52, 2.34, 5.35], [5.6, 7.99, 1.9], [6.94, 8.13, 10.91], [3.56, 7.23, 9.57], [10.92, 4.43, 9.16], [1.1, 2.48, 4.85], [9.18, 0.94, 1.34], [8.51, 6.08, 7.07], [9.38, 5.17, 0.35], [5.36, 3.66, 2.65], [0.7, 6.53, 10.83], [10.88, 2.55, 7.21], [10.24, 8.87, 4.76], [8.91, 8.94, 8.02], [10.97, 7.2, 6.88], [10.02, 4.29, 5.48]], "O": [[8.4, 10.62, 3.53], [4.5, 0.31, 6.95], [1.56, 4.54, 6.52], [6.96, 0.01, 6.06], [10.93, 11.13, 3.15], [9.64, 6.85, 9.37], [9.59, 2.02, 9.73], [1.54, 7.88, 4.84], [6.67, 5.57, 0.39], [9.32, 4.57, 2.92], [0.11, 0.17, 8.27], [3.75, 4.2, 9.26], [0.16, 0.64, 10.91], [4.76, 9.99, 0.01], [7.83, 4.52, 9.37], [3.91, 8.91, 4.85], [1.55, 4.61, 3.42], [1.04, 9.64, 6.75], [7.77, 2.75, 7.17], [3.08, 10.36, 2.66], [4.38, 1.59, 9.17], [2.35, 0.02, 5.07], [10.8, 6.57, 2.44], [6.93, 10.32, 1.47], [3.58, 6.43, 4.03], [3.22, 4.89, 1.22], [4.96, 11.05, 4.38], [6.14, 7.32, 7.7], [0.48, 2.29, 2.13], [8.69, 10.85, 10.11], [3.28, 6.73, 6.54], [7.0, 7.06, 5.16], [2.24, 1.67, 7.59], [2.89, 2.52, 2.61], [0.91, 8.73, 9.27], [9.52, 2.12, 3.7], [2.19, 2.36, 10.41], [7.36, 3.13, 0.45], [1.82, 8.9, 0.52], [10.29, 8.84, 0.15], [10.09, 0.21, 5.6]], "Si": [[0.54, 8.21, 10.85], [6.84, 6.35, 6.64], [5.53, 0.64, 5.76], [3.48, 0.73, 8.12], [9.67, 0.8, 10.83], [6.89, 7.04, 1.2], [1.14, 10.05, 8.34], [3.89, 3.58, 1.77], [9.5, 7.36, 7.74], [3.45, 10.4, 4.21], [6.71, 3.44, 6.13], [5.97, 9.19, 0.72], [6.09, 2.68, 1.33], [3.1, 7.5, 5.14], [9.91, 10.4, 4.27], [9.13, 3.61, 4.21], [3.75, 2.81, 10.06], [7.88, 4.55, 10.97], [10.32, 1.38, 2.53], [7.81, 0.32, 2.2], [6.26, 2.73, 3.78], [0.36, 3.59, 5.97], [10.5, 5.66, 10.28], [0.33, 8.42, 5.84], [9.45, 5.89, 1.91], [1.45, 3.04, 3.3]], "Zr": [[0.44, 2.31, 9.17], [9.24, 4.13, 7.78], [0.88, 0.85, 6.14], [3.31, 8.99, 10.16], [8.71, 8.81, 10.04]]}}, "density": {"method": "The volume that VASP's r²SCAN+rVV10 gave after the learned potential's quench.", "known_error": "It was 4% from the measured density (root mean square) in 45 oxide glasses and dense films.", "g_per_cm3": 3.92}, "thermal_conductivity": {"method": "Calculated by the harmonic theory of Allen and Feldman, in r²SCAN+rVV10 without spin, by our plane-wave PAW DFT code. That relaxed the cell's atoms again at its volume, to 0.003 eV/Å, and found its force constants by perturbation theory, at 500 eV and Γ. They were interpolated to 4×4×4 wavevectors, with the long-ranged forces of the Born charges. A mode's diffusivity sums its couplings to the others by the heat flux, and we gave that sum's delta function a Gaussian's standard deviation of 1.4 meV, which is four spacings of the lower half of the modes. The modes have Bose–Einstein statistics, and the structure is frozen at every temperature. Anharmonicity, the long free paths of sound waves, any electrons' heat and a film's interfaces are left out.", "known_error": "It usually reads low, and it failed its check on films. For about 55 bulk oxide glasses at room temperature, it gave a median 0.8 of the measured value, and 0.65 to 1.1 for eight in ten. About a quarter of those were measured as diffusivities, which we multiplied by our own heat capacities. For 19 oxide and nitride films the median was 0.8 too, but that range was 0.5 to 1.6, and it predicted the changes between one laboratory's films no better than assuming none. In–Zn and In–Ga–Zn oxides read 0.45 to 0.75, and no oxide of Hf or Zr could be checked. Other temperatures are nearly unchecked, and the cold values can be much lower still, as Si₃N₄'s was at 100 K.", "at_300_k_w_per_m_k": 0.695, "along_x_y_and_z_at_300_k_w_per_m_k": [0.688, 0.674, 0.721], "by_temperature_w_per_m_k": {"100 K": 0.338, "150 K": 0.47, "200 K": 0.567, "250 K": 0.639, "300 K": 0.695, "400 K": 0.772, "500 K": 0.82, "600 K": 0.851}}, "dielectric_response": {"method": "Perturbation theory in r²SCAN+rVV10 by our DFT code, on a shifted 2×2×2 mesh, with the ions' part from the harmonic modes at Γ. One soft mode can dominate that part in a cell.", "known_error": "These weren't themselves checked against measurements. In 356 oxide cells both constants were a median 2% above those of a method in VASP, whose static constant erred by about 25% against measured oxides. That one was 1.6 to 1.8 times too high for five of nine films with much La or Zr, and only 0.4 to 0.6 of the four highest measured constants, those of Nb₂O₅, SrTa₂O₆, LaLuO₃ and a bismuth borate.", "electronic_dielectric_constant": 3.57, "static_dielectric_constant": 11.6, "mean_born_charges_e": {"La": 4.05, "N": -2.44, "O": -2.06, "Si": 3.24, "Zr": 4.31}}, "run_times": ["r²SCAN+rVV10 relaxation, perturbation theory with a field and Allen–Feldman sums in our DFT code (102 atoms): 557 s on 16 vCPUs (AMD EPYC)."]}